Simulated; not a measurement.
{"formula": "C6H3Br3O2", "space_group": "P2_12_12_1", "property": "relaxed structure and formation energy", "method": {"name": "r²SCAN+rVV10", "program": "dft", "known_error": "On molecular and organic crystals with hydrogen in our tests, none with a Hubbard U, it put 14 formation energies 0.1 eV per atom below their measured enthalpies, and made volumes 5% too small, on average. Its competing phases and elements may have used any of our builds. Put on one zero, their energies agreed within 0.13 meV per atom in nine of ten, but about one magnetic run in fifty ended in another state."}, "notes": ["The hull is built from a list of measured and predicted phases of these elements, in the same method. Most of those were relaxed by a learned potential and then loosely by DFT, which in a few left the potential's cell as it was.", "The formation energy leaves out zero-point energy, which matters with so much hydrogen.", "The cohesive energy is relative to free atoms, and not to free molecules.", "An organic compound can lie far above the hull and still keep, since its bonds change only over high barriers.", "The groups are judged by their atoms' distances, and leave out bonds to metals.", "A label such as C1 counts that element's sites, in the structure's order.", "The formation energy is relative to graphite, H₂ molecules, O₂ molecules and solid Br₂.", "Our list of phases has no other structure of this formula, so none was compared.", "In a crystal of molecules, the gap in r²SCAN+rVV10 was typically 35 to 45% narrower than by G₀W₀ in our tests."], "values": {"formation_energy_eV_per_atom": -0.214, "energy_above_hull_meV_per_atom": 230, "cohesive_energy_eV_per_atom": 4.74, "band_gap_eV": 3.31, "gap_is_direct": true, "least_direct_gap_eV": 3.31, "density_g_per_cm3": 2.92, "volume_Å3_per_atom": 14.07, "magnetic_order": "none", "covalent_groups_of_non_metals_per_formula_unit": {"C6H3Br3O2": 1}, "dimensions_of_bonding": 0, "is_polar": false, "nearest_neighbours_Å": {"H–O": 0.97, "C–H": 1.08, "C–O": 1.34, "C–C": 1.38, "C–Br": 1.89}, "neighbours": {"C1, C2 and C6": "2 C at 1.38 to 1.40 Å (121 to 122° apart) and 1 Br at 1.89 to 1.90 Å", "C3 and C5": "1 O at 1.34 to 1.35 Å and 2 C at 1.40 Å", "C4": "1 H at 1.08 Å and 2 C at 1.38 Å (C–C–C 120°)", "H1": "1 O at 0.97 Å, facing 1 O at 2.34 Å (O–H···O 151°)", "H2": "1 O at 0.97 Å, facing 1 Br at 2.42 Å (O–H···Br 123°)", "H3": "1 C at 1.08 Å", "O1 and O2": "1 H at 0.97 Å and 1 C at 1.34 to 1.35 Å", "Br1, Br2 and Br3": "1 C at 1.89 to 1.90 Å"}, "lowest_mixture_of_other_formulas": [{"formula": "C", "share_of_atoms": 0.393}, {"formula": "(H3O)Br", "space_group": "R3m", "share_of_atoms": 0.357, "formation_energy_eV_per_atom": -0.827, "structure_is_from": "the Materials Project"}, {"formula": "Br2", "share_of_atoms": 0.143}, {"formula": "CO2", "space_group": "Pa-3", "share_of_atoms": 0.107, "formation_energy_eV_per_atom": -1.384, "structure_is_from": "the Materials Project"}], "energy_above_that_mixture_meV_per_atom": 230}, "measured": ["The calculation began from the structure of COD 2203186 (doi:10.1107/S1600536804000571).", "Measured: volume 14.42 Å³/atom (120 K, diffraction)."], "structure": {"cell": {"a": 4.037, "b": 12.765, "c": 15.294}, "sites": [["C", "4a", 0.0254, 0.0974, 0.1464], ["C", "4a", 0.0686, 0.077, 0.9912], ["C", "4a", 0.1132, 0.4837, 0.5064], ["C", "4a", 0.1378, 0.1335, 0.0664], ["C", "4a", 0.1561, 0.5046, 0.3477], ["C", "4a", 0.2233, 0.4496, 0.4246], ["H", "4a", 0.1192, 0.4608, 0.6302], ["H", "4a", 0.1255, 0.595, 0.7757], ["H", "4a", 0.2162, 0.7955, 0.5629], ["O", "4a", 0.1842, 0.4251, 0.5767], ["O", "4a", 0.2424, 0.5289, 0.7687], ["Br", "4a", 0.0431, 0.6781, 0.9164], ["Br", "4a", 0.1241, 0.1728, 0.2496], ["Br", "4a", 0.2404, 0.125, 0.8831]], "relaxed_in": "r²SCAN+rVV10", "before_relaxation": {"source": "a measured one from the Crystallography Open Database", "space_group": "P2_12_12_1", "cell": {"a": 4.107, "b": 12.855, "c": 15.296}, "sites": [["C", "4a", 0.0236, 0.0959, 0.1473], ["C", "4a", 0.0697, 0.0766, 0.9925], ["C", "4a", 0.1087, 0.4841, 0.5058], ["C", "4a", 0.1357, 0.1321, 0.0674], ["C", "4a", 0.1566, 0.5039, 0.3483], ["C", "4a", 0.2209, 0.4501, 0.4241], ["H", "4a", 0.134, 0.457, 0.617], ["H", "4a", 0.151, 0.585, 0.77], ["H", "4a", 0.2428, 0.8051, 0.5643], ["O", "4a", 0.1795, 0.4248, 0.5767], ["O", "4a", 0.243, 0.5285, 0.7683], ["Br", "4a", 0.0465, 0.6765, 0.9174], ["Br", "4a", 0.1167, 0.1711, 0.2501], ["Br", "4a", 0.2376, 0.125, 0.8842]]}}, "notes_on_the_results": {"notes": ["DFT reaches this structure both by itself and after a learned potential has taken the relaxation's first steps. No distortion of lower symmetry was looked for, except any that an order of spins or orbitals brings, so the crystal may be unstable against one.", "The strongest bonds, judged by their lengths, form separate C₆H₃O₂Br₃ groups, and the shortest contact between those is H–O at 2.34 Å. Between atoms other than H it is O–O at 3.23 Å.", "No moments survive from a start with parallel spins.", "The band gap is direct, at Γ."]}, "run_times": {"relaxation_and_ground_state": ["The learned potential PET-MAD, first guess at the structure, which DFT may not use (56 atoms): 45 s on 4 vCPUs (AMD EPYC).", "r²SCAN+rVV10 single point, 2 runs (56 atoms, 12 k-points, spin-polarised): 24 to 30 s each on 16 vCPUs (Intel Xeon).", "r²SCAN+rVV10 relaxation, 5 runs (56 atoms): from 12 s (8 k-points, 7 steps) to 75 s (12 k-points, 11 steps) on 16 vCPUs, summing to 2.7 min.", "r²SCAN+rVV10 single point with band energies, 2 runs (56 atoms, 12 k-points): 13 s (bands at 4 k-points) and 28 s (bands at 45 k-points) on 16 vCPUs.", "Together these used 71 vCPU-minutes."]}}